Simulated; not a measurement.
{"formula": "Pd3AuB", "space_group": "Pm-3m", "property": "Bader charges", "method": {"name": "r²SCAN, with Bader's analysis of the density", "program": "our DFT code", "known_error": "In our tests on over 100 crystals, our DFT code's and VASP's mean charges of an element differed by 0.01 e in the median, and by about 0.3 e at most, in perchlorates, where our DFT code's match a calculation with all the electrons."}, "notes": ["A Bader charge is not an oxidation state: in a salt it's usually smaller, and in an alloy it also counts how the atoms share the space.", "Our own script averages the atoms' charges, and gives any maximum of the density on a bond between two like atoms of a non-metal or metalloid to those atoms.", "Electrons between the atoms, as in an electride, count as an atom's unless the density has a maximum there.", "The values leave out spin–orbit coupling."], "structure": {"cell": {"a": 4.162}, "sites": [["Pd", "3c", 0, 0.5, 0.5], ["Au", "1a", 0, 0, 0], ["B", "1b", 0.5, 0.5, 0.5]], "relaxed_in": "r²SCAN", "starting_structure": "a calculated one from the Alexandria database"}, "values": {"mean_charges_e": {"Pd": 0.01, "Au": -0.18, "B": 0.15}, "mean_basin_volumes_Å3": {"Pd": 15.4, "Au": 19.6, "B": 6.3}}, "ground_state": {"method": "r²SCAN", "program": "our DFT code", "energy_above_hull_meV_per_atom": 82, "magnetic_order": "none"}, "notes_on_the_results": {"notes": ["The remaining notes are on the crystal's structure and ground state.", "Spin–orbit coupling takes the ground state's density of states at the Fermi level from 0.09 to 0.11 per eV per atom."]}, "run_times": {"this_property": ["Our DFT code, r²SCAN single point with Bader charges (5 atoms, 1,372 k-points): 8 s on 4 vCPUs (Intel Xeon)."]}}